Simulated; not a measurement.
{"formula": "BeTe", "space_group": "P6_3mc", "property": "Bader charges", "method": {"name": "r²SCAN, with Bader's analysis of the density", "program": "our DFT code", "known_error": "In our tests on over 100 crystals, our DFT code's and VASP's mean charges of an element differed by 0.01 e in the median, and by about 0.3 e at most, in perchlorates, where our DFT code's match a calculation with all the electrons."}, "notes": ["A Bader charge is not an oxidation state: in a salt it's usually smaller, and in an alloy it also counts how the atoms share the space.", "Our own script averages the atoms' charges, and gives any maximum of the density on a bond between two like atoms of a non-metal or metalloid to those atoms.", "The values leave out spin–orbit coupling.", "The remaining notes are on the crystal's structure and ground state.", "The gap in r²SCAN is typically 20 to 30% too narrow, by our tests.", "With spin–orbit coupling a gap in r²SCAN is usually too narrow, so it needn't be nearer the real one than the gap without."], "structure": {"cell": {"a": 3.987, "c": 6.582}, "sites": [["Be", "2b", "1/3", "2/3", 0], ["Te", "2b", "1/3", "2/3", 0.3736]], "relaxed_in": "r²SCAN", "starting_structure": "a calculated one from the Materials Project"}, "values": {"mean_charges_e": {"Be": 1.55, "Te": -1.55}, "mean_basin_volumes_Å3": {"Be": 3.0, "Te": 42.3}}, "ground_state": {"method": "r²SCAN", "program": "our DFT code", "energy_above_hull_meV_per_atom": 6, "magnetic_order": "none"}, "notes_on_the_results": {"notes": ["The remaining notes are on the crystal's structure and ground state.", "The crystal lies 6 meV per atom above another structure of this formula, one from the Materials Project in space group F-43m."]}, "run_times": {"this_property": ["Our DFT code, r²SCAN single point with Bader charges (4 atoms, 600 k-points): 8 s on 4 vCPUs (AMD EPYC)."]}}